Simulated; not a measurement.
{"formula": "LiTaO3", "space_group": "R3c", "property": "spin–orbit splittings at the band edges", "method": {"name": "r²SCAN with spin–orbit coupling", "program": "dft", "known_error": "In our tests on 11 semiconductors with no atom heavier than tellurium, r²SCAN's split-off energies were typically 5% under the measured ones (in Carrier and Wei, arXiv:cond-mat/0403409), while its gaps are usually too narrow, and its spin splittings have had only one test against measurement (Sakano et al., arXiv:1205.3005)."}, "notes": ["The bands, and so the gap, were made self-consistent with spin–orbit coupling, with no atom moved.", "Coordinates of k are in the reciprocal axes of the conventional cell.", "The remaining notes are on the crystal's structure and ground state.", "In a wide-gap oxide of Ti, V, Nb, Ta, Mo or W, the gap in r²SCAN is typically 0 to 15% below the measured edge of absorption, by our tests.", "With spin–orbit coupling a gap in r²SCAN is usually too narrow, so it needn't be nearer the real one than the gap without."], "caution": "The crystal's structure or ground state is in some doubt; see the notes after the results.", "structure": {"cell": {"a": 5.137, "c": 13.801}, "sites": [["Li", "6a", 0, 0, 0], ["Ta", "6a", 0, 0, 0.2169], ["O", "18b", 0.0472, 0.3437, 0.2857]], "relaxed_in": "r²SCAN", "starting_structure": "a measured one from the Crystallography Open Database"}, "values": {"r²SCAN_gap_without_the_coupling_eV": 4.36, "r²SCAN_gap_with_the_coupling_eV": 4.23, "valence_top_at": "near k = (0, 0, 0.47)", "conduction_bottom_at": "near k = (0, 0, 0.06)", "valence_spin_splitting_meV": 2, "conduction_spin_splitting_meV": 18, "conduction_spin_splitting_coefficient_α_eV_Å": 0.31}, "measured": ["Measured: band gap 4.8 eV.", "Measured: band gap 4.6 eV.", "Measured: optical gap 4.7 eV (near-stoichiometric ferroelectric LiTaO3, UV-visible-NIR absorption)."], "ground_state": {"method": "r²SCAN", "program": "dft", "energy_above_hull_meV_per_atom": 0, "magnetic_order": "none"}, "notes_on_the_results": {"notes": ["Without the coupling, the conduction edge at Γ has three levels within 339 meV. With it, the second pair of levels there lies 113 meV higher than the first, and the third 534 meV higher. The closest fit to one threefold level has a split-off energy of 349 meV, with the reverse of the coupling's sign in p orbitals. That doesn't count as a value, since levels so far apart may be unrelated, and fit by chance.", "Without the coupling, the valence edge isn't a threefold level that lies clear of the other bands, so it gets no split-off energy.", "Spins at the valence edge: the band's two branches lie 1.6 meV apart. The edge is a valley away from the k-points at which time reversal makes them meet, so it has no Rashba coefficient.", "Spins at the conduction edge: the band's two branches lie 18 meV apart. The edge lies 0.028 Å⁻¹ from Γ, where time reversal makes them meet, and 3.9 meV lower than the band there. Near Γ they part by 2αk, with a linear coefficient α of 0.31 eV Å along [0 0 1] and next to nothing across it. The two branches carry next to no spin.", "The remaining notes are on the crystal's structure and ground state.", "Learned potentials relaxed some other structures of this formula and put them higher, and DFT didn't calculate them, so one may still be lower."]}, "run_times": {"this_property": ["r²SCAN+SOC single point with band energies (10 atoms, 108 k-points, with a search for the band edges): 43 s on 16 vCPUs (AMD EPYC)."]}}